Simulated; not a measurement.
{"formula": "Li8CoO6", "space_group": "P6_3cm", "property": "magnetic ground state among collinear orders", "method": {"name": "r²SCAN+U (U = 2.3 eV on Co)", "program": "dft", "known_error": "On oxides and halides with a U in our tests, it told rightly whether a magnet has a net moment or is an antiferromagnet in 158 of 184, missed measured ordered moments by 0.3 μB on average, and gave an order to 10 of 11 that really have none. Its competing phases and elements may have used one too. Put on one zero, their energies agreed within 0.13 meV per atom in nine of ten, but about one magnetic run in fifty ended in another state."}, "notes": ["The moments are spins alone, and a site's is that within a sphere whose radius is about 0.4 of its atom's shortest bond.", "A label such as O1 counts that element's sites, in the structure's order.", "In our tests on oxides, the gap in r²SCAN with a U missed measured ones by 0.5 eV on average, and was about as often too wide as too narrow."], "caution": "Some of these results are doubtful; see the notes after them.", "values": {"magnetic_order": "ferromagnetic", "kind_of_order_is_decided_in_this_method": false, "net_moment_μB_per_formula_unit": 5.0, "magnetisation_T": 0.42, "site_moments_μB": {"Co": 2.99, "O1": 0.34, "O3": 0.37}, "list_of_orders": [{"order": "parallel spins", "energy_meV_per_magnetic_atom": 0}, {"order": "spins opposed in none of the Co–Co pairs at 5.36 Å and 2/3 at 5.47 Å", "energy_meV_per_magnetic_atom": 1.3}, {"order": "spins opposed in half of the Co–Co pairs at 5.36 Å and none at 5.47 Å", "energy_meV_per_magnetic_atom": 2.2}, {"order": "spins opposed in half of the Co–Co pairs at 5.36 Å and 2/3 at 5.47 Å", "energy_meV_per_magnetic_atom": 3.5}, {"order": "spins opposed in all of the Co–Co pairs at 5.36 Å and none at 5.47 Å", "energy_meV_per_magnetic_atom": 4.5}]}, "structure": {"cell": {"a": 5.475, "c": 10.711}, "sites": [["Li", "4b", "1/3", "2/3", 0], ["Li", "6c", 0.3135, 0, 0.139], ["Li", "6c", 0.3912, 0, 0.7788], ["Co", "2a", 0, 0, 0.4106], ["O", "2a", 0, 0, 0.2395], ["O", "4b", "1/3", "2/3", 0.1902], ["O", "6c", 0.3123, 0, 0.9575]], "relaxed_in": "r²SCAN+U (U = 2.3 eV on Co)", "starting_structure": "a calculated one from the Materials Project"}, "ground_state": {"method": "r²SCAN+U", "program": "dft", "energy_above_hull_meV_per_atom": 26}, "notes_on_the_results": {"notes": ["By their coarse meshes of k-points, the list's energies can be several meV off.", "Learned potentials relaxed some other structures of this formula and put them higher, and DFT didn't calculate them, so one may still be lower.", "This is the lowest state found from seven collinear starts. The list's distances and energies, per Co, are from rougher runs with fewer k-points, on the structure relaxed from parallel spins. With the full k-points, and relaxed only where that promised a gain, the best other state lies 1.3 meV per Co higher. The list leaves out further states, from +5.7 up."]}}